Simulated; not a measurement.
{"formula": "YAu2ZnAl2", "space_group": "P-3m1", "property": "relaxed structure and formation energy", "method": {"name": "r²SCAN", "program": "our DFT code", "known_error": "On alloys and other crystals with few anions or none in our tests, it missed measured formation enthalpies by 0.05 eV per atom and volumes by 1.5% on average. Its competing phases and elements may have used any of our builds. Put on one zero, their energies agreed within 0.13 meV per atom in nine of ten, but about one magnetic run in fifty ended in another state."}, "notes": ["A learned potential took the relaxation's first steps, and DFT finished it. No distortion of lower symmetry was looked for, except any that an order of spins or orbitals brings, so the crystal may be unstable against one.", "The values with spin–orbit coupling rest on a further run, with no atom moved. All the others leave it out. In our tests on six compounds, our DFT code and VASP differed by 0.01 eV per atom on average in the coupling's effect on the formation energy.", "The hull is built from a list of measured and predicted phases of these elements, in the same method. Most of those were relaxed by a learned potential and then loosely by DFT, which in a few left the potential's cell as it was.", "In our tests the cohesive energies of 22 transition metals missed by 0.4 eV per atom on average, and a compound carries its elements' errors in proportion.", "The states at the Fermi level are averaged over about 0.1 eV.", "The formation energy is relative to hcp Y (ferromagnetic in r²SCAN, unlike the real metal; the moments lower that metal by about 40 meV per Y atom), fcc Au, hcp Zn and fcc Al.", "Our list of phases has no other structure of this formula, so none was compared."], "values": {"formation_energy_eV_per_atom": -0.592, "energy_above_hull_meV_per_atom": 76, "cohesive_energy_eV_per_atom": 3.86, "band_gap_eV": 0.0, "states_at_fermi_level_per_eV_per_atom": 0.43, "unenhanced_sommerfeld_coefficient_mJ_per_K2_per_mol_of_atoms": 1.0, "density_g_per_cm3": 8.94, "volume_Å3_per_atom": 18.64, "magnetic_order": "none", "formation_energy_with_spin_orbit_eV_per_atom": -0.623, "band_gap_with_spin_orbit_eV": 0.0, "states_at_fermi_level_with_spin_orbit_per_eV_per_atom": 0.42, "dimensions_of_bonding": 3, "is_polar": false, "nearest_neighbours_Å": {"Au–Al": 2.53, "Zn–Al": 2.82, "Y–Au": 3.15}, "neighbours": {"Y": "6 Au at 3.15 Å, 6 Al at 3.30 Å and 2 Zn at 3.40 Å", "Au": "4 Al (3 at 2.53 and 1 at 2.78 Å), 3 Zn at 2.93 Å and 3 Y at 3.15 Å", "Zn": "6 Al at 2.82 Å, 6 Au at 2.93 Å and 2 Y at 3.40 Å", "Al": "4 Au (3 at 2.53 and 1 at 2.78 Å), 3 Zn at 2.82 Å and 3 Y at 3.30 Å"}, "shortest_distances_of_other_pairs_Å": {"Al–Al": 3.58, "Au–Au": 3.93}, "lowest_mixture_of_other_formulas": [{"formula": "YAu2Al2", "space_group": "P4/nmm", "share_of_atoms": 0.722, "formation_energy_eV_per_atom": -0.786, "structure_is_by_analogy": true}, {"formula": "Y2Au2Zn15", "space_group": "R-3m", "share_of_atoms": 0.211, "formation_energy_eV_per_atom": -0.324, "structure_is_from": "Alexandria"}, {"formula": "AuAl2", "space_group": "Fm-3m", "share_of_atoms": 0.067, "formation_energy_eV_per_atom": -0.483, "structure_is_from": "the Materials Project"}], "energy_above_that_mixture_meV_per_atom": 76}, "structure": {"cell": {"a": 4.36, "c": 6.796}, "sites": [["Y", "1a", 0, 0, 0], ["Au", "2d", "1/3", "2/3", 0.2783], ["Zn", "1b", 0, 0, 0.5], ["Al", "2d", "1/3", "2/3", 0.6869]], "relaxed_in": "r²SCAN", "before_relaxation": {"source": "a calculated one from the Alexandria database", "space_group": "P-3m1", "cell": {"a": 4.411, "c": 6.773}, "sites": [["Y", "1a", 0, 0, 0], ["Au", "2d", "1/3", "2/3", 0.2762], ["Zn", "1b", 0, 0, 0.5], ["Al", "2d", "1/3", "2/3", 0.6945]]}}, "notes_on_the_results": {"notes": ["No lower state came from starting with parallel or opposed spins."]}, "run_times": {"relaxation_and_ground_state": ["The learned potential PET-MAD, first guess at the structure, which DFT may not use (6 atoms): 8 s on 4 vCPUs (AMD EPYC).", "Our DFT code, r²SCAN single point, 8 runs: from 6 s (6 atoms, 8×8×8 k-mesh, light settings) to 14 s (6 atoms, 384 k-points, spin-polarised, light settings) on 4 vCPUs, summing to 82 s.", "Our DFT code, r²SCAN single point, 2 runs (12 atoms, spin-polarised, light settings): 12 s (192 k-points) and 16 s (256 k-points) on 16 vCPUs (AMD EPYC).", "Our DFT code, r²SCAN relaxation (6 atoms, 450 k-points, 5 steps): 16 s on 4 vCPUs (AMD EPYC).", "Our DFT code, r²SCAN relaxation (6 atoms, 972 k-points, 4 steps): 9 s on 16 vCPUs (AMD EPYC).", "Our DFT code, r²SCAN single point with band energies (6 atoms, 450 k-points, bands at 254 k-points): 20 s on 4 vCPUs (Intel Xeon).", "Our DFT code, r²SCAN single point with density of states (6 atoms, 240 k-points, 1,920-point k-mesh for the density of states): 13 s on 4 vCPUs (AMD EPYC).", "Our DFT code, r²SCAN+SOC single point with density of states (6 atoms, 240 k-points, 1,920-point k-mesh for the density of states): 16 s on 16 vCPUs (AMD EPYC).", "Together these used 23 vCPU-minutes."]}}